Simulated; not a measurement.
{"material": "amorphous Ta₄₀Al₃₁Hf₂₉ oxide", "nominal_atomic_percent": {"Al": 10.18, "Hf": 9.52, "O": 67.16, "Ta": 13.14}, "how_its_cells_were_made": "The learned potential PET-MAD-S 1.6 cooled 6 melts of about 103 atoms (starting temperature 4200 to 4500 K) at 93 to 99 K/ps, with its pressure corrected to DFT's, to 45% of their starting temperature, and then to 300 K in a few ps. VASP, in r²SCAN+rVV10 without spin, then relaxed each glass's atoms and volume at 0 K. Springs kept the hot anions from pairing. So fast a quench leaves more disorder than a real glass has, and the composition may really crystallise or unmix.", "cells": 6, "density": {"method": "The volume that VASP's r²SCAN+rVV10 gave after the learned potential's quench.", "known_error": "It was 4% from the measured density (root mean square) in 45 oxide glasses and dense films.", "g_per_cm3": 7.15}, "thermal_conductivity": {"method": "Calculated by the harmonic theory of Allen and Feldman, in r²SCAN+rVV10 without spin, by our plane-wave PAW DFT code. That relaxed each cell's atoms again at its volume, to 0.003 eV/Å, and found its force constants by perturbation theory, at 500 eV and Γ. They were interpolated to 4×4×4 wavevectors, with the long-ranged forces of the Born charges. A mode's diffusivity sums its couplings to the others by the heat flux, and we gave that sum's delta function a Gaussian's standard deviation of 1.1 to 1.2 meV, which is four spacings of the lower half of the modes. The modes have Bose–Einstein statistics, and the structure is frozen at every temperature. Anharmonicity, the long free paths of sound waves, any electrons' heat and a film's interfaces are left out.", "known_error": "It usually reads low, and it failed its check on films. For about 55 bulk oxide glasses at room temperature, it gave a median 0.8 of the measured value, and 0.65 to 1.1 for eight in ten. About a quarter of those were measured as diffusivities, which we multiplied by our own heat capacities. For 19 oxide and nitride films the median was 0.8 too, but that range was 0.5 to 1.6, and it predicted the changes between one laboratory's films no better than assuming none. In–Zn and In–Ga–Zn oxides read 0.45 to 0.75, and no oxide of Hf or Zr could be checked. Other temperatures are nearly unchecked, and the cold values can be much lower still, as Si₃N₄'s was at 100 K.", "numerical_tests": "In tests on three to fourteen oxide cells each, other k-points, a higher cutoff or HSE06 moved the value at 300 K by under 2%. Twice the atoms moved Al₂O₃'s by 2%, and SiO₂'s by −1 ± 8%. VASP's force constants, with our own sum, agreed within 3% in two cells.", "at_300_k_w_per_m_k": 0.743, "its_standard_error_over_the_cells": 0.007, "by_cell_at_300_k_w_per_m_k": {"1": 0.754, "2": 0.762, "3": 0.735, "4": 0.759, "5": 0.732, "6": 0.717}, "thermal_diffusivity_at_300_k_mm2_per_s": 0.315, "by_temperature_w_per_m_k": {"100 K": 0.353, "150 K": 0.494, "200 K": 0.601, "250 K": 0.683, "300 K": 0.743, "400 K": 0.823, "500 K": 0.87, "600 K": 0.898}}, "minimum_thermal_conductivity": {"method": "Cahill and Pohl's formula, for comparison, with the speeds of sound from Voigt's averages of VASP's r²SCAN+rVV10 elastic constants. For those a learned potential proposed how the ions follow a strain.", "known_error": "For about 75 oxides and nitrides, the value at 300 K was a median 1.0 times the measured one, and 0.7 to 1.6 for eight in ten. Such cells' Young's moduli average about a fifth under the measured ones, so the speeds are probably a tenth low.", "longitudinal_and_transverse_speeds_km_per_s": [4.83, 2.62], "at_300_k_w_per_m_k": 0.93, "at_high_temperature_w_per_m_k": 1.0}, "thermodynamics": {"method": "Our harmonic sums over the same r²SCAN+rVV10 modes of our DFT code, at constant volume.", "known_error": "They weren't checked against measurements. They leave out anharmonicity, expansion, the glass transition and the configurational entropy.", "heat_capacity_j_per_g_k": {"100 K": 0.131, "150 K": 0.199, "200 K": 0.254, "250 K": 0.297, "300 K": 0.33, "400 K": 0.374, "500 K": 0.4, "600 K": 0.416}, "vibrational_entropy_at_300_k_j_per_k_and_mole_of_atoms": 18.3, "zero_point_energy_mev_per_atom": 75.9}, "vibrations": {"method": "Our sums over the same harmonic r²SCAN+rVV10 modes and Allen–Feldman diffusivities of our DFT code, with the cells pooled. A participation ratio is 1 where all atoms share a mode's energy equally.", "known_error": "They weren't checked against measurements. In four cells of various glasses, VASP's wavenumbers agreed within about 5 cm⁻¹ (root mean square). So small a cell describes the lowest band poorly, and overstates a localised mode's participation ratio.", "columns": ["per cent of the modes", "their mean diffusivity in mm²/s", "per cent of the conductivity at 300 K", "their mean participation ratio at Γ", "per cent of the infrared intensity at Γ, by the Born charges of every cell"], "by_wavenumber_per_cm": {"0 to 100": [8.7, 0.543, 20.7, 0.21, 0.6], "100 to 200": [16.1, 0.327, 22.3, 0.29, 3.5], "200 to 300": [15.1, 0.294, 17.4, 0.38, 11.9], "300 to 400": [13.9, 0.302, 14.8, 0.37, 14.6], "400 to 500": [12.3, 0.242, 9.1, 0.31, 14.7], "500 to 600": [10.4, 0.22, 5.9, 0.26, 16.6], "600 to 700": [8.4, 0.267, 4.7, 0.24, 18.6], "700 to 800": [6.7, 0.278, 3.1, 0.21, 9.8], "800 to 900": [4.8, 0.235, 1.5, 0.16, 5.3], "900 to 1000": [3.2, 0.159, 0.5, 0.09, 3.5], "1000 to 1100": [0.5, 0.049, 0.0, 0.03, 0.8]}}, "dielectric_response": {"method": "Perturbation theory in r²SCAN+rVV10 by our DFT code, on a shifted 2×2×2 mesh, with the ions' part from the harmonic modes at Γ. One soft mode can dominate that part in a cell, so these are medians over every cell.", "known_error": "These weren't themselves checked against measurements. In 356 oxide cells both constants were a median 2% above those of a method in VASP, whose static constant erred by about 25% against measured oxides. That one was 1.6 to 1.8 times too high for five of nine films with much La or Zr, and only 0.4 to 0.6 of the four highest measured constants, those of Nb₂O₅, SrTa₂O₆, LaLuO₃ and a bismuth borate.", "electronic_dielectric_constant": 3.9, "static_dielectric_constant": 14.7, "mean_born_charges_e": {"Al": 3.07, "Hf": 5.0, "O": -2.29, "Ta": 5.8}}, "run_times": ["r²SCAN+rVV10 relaxation, perturbation theory with a field and Allen–Feldman sums in our DFT code, 6 runs (101 to 104 atoms): 563 to 685 s each on 16 vCPUs (AMD EPYC)."]}